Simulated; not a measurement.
{"formula": "Li2MnCr2Ti2(PO4)6", "space_group": "P-1", "property": "electric field gradients and quadrupole couplings", "method": {"name": "r²SCAN+U (U = 1.7 eV on Mn, 1 eV on Cr and 1.4 eV on Ti)", "program": "dft", "known_error": "In our tests on 74 crystals, none a known magnet or with a U, 83 quadrupole couplings lay typically 10% from the measured ones, but small ones can be far off, and in four salts with nearly degenerate d orbitals Fe's Mössbauer splittings were mostly 1.6 to 3 times too large."}, "notes": ["The gradients are for atoms at rest. Vzz is the tensor's principal value of largest size. A coupling is the size of eQVzz/h, for the isotope's tabulated quadrupole moment Q (Stone, IAEA, INDC(NDS)-0833, 2021). A site's number counts its element's sites in the structure's order.", "The gradients are those of the magnetic state, whose order, uneven filling of the orbitals or slight distortion can give a site a gradient or an asymmetry that the structure's symmetry forbids. Where it makes a site's atoms differ, the largest is given. An NQR line leaves out the hyperfine field of that order, which would split it.", "The remaining notes are on the crystal's structure and ground state.", "In our tests on oxides, the gap in r²SCAN with a U missed measured ones by 0.5 eV on average, and was about as often too wide as too narrow.", "r²SCAN+U can choose the wrong magnetic order, or give one to a crystal that really has none."], "caution": "Some of these results are doubtful; see the notes after them.", "values": {"sites": {"Li": {"Vzz_1e21_V_per_m2": 0.147, "asymmetry": 0.4, "isotope": "7Li", "quadrupole_coupling_size_MHz": 0.142, "highest_NQR_line_MHz": 0.073}, "Mn": {"Vzz_1e21_V_per_m2": -4.12, "asymmetry": 0.63, "Vzz_axis": "at 37° to its shortest bond (to O)", "isotope": "55Mn", "quadrupole_coupling_size_MHz": 32.9, "highest_NQR_line_MHz": 9.24}, "Cr": {"Vzz_1e21_V_per_m2": 0.79, "asymmetry": 0.92, "isotope": "53Cr", "quadrupole_coupling_size_MHz": 2.88, "highest_NQR_line_MHz": 1.63}, "Ti": {"Vzz_1e21_V_per_m2": -1.09, "asymmetry": 0.38, "isotope": "49Ti", "quadrupole_coupling_size_MHz": 6.54, "highest_NQR_line_MHz": 1.38}, "P1": {"Vzz_1e21_V_per_m2": -1.62, "asymmetry": 0.18}, "P2": {"Vzz_1e21_V_per_m2": -1.32, "asymmetry": 0.16}, "P3": {"Vzz_1e21_V_per_m2": -0.59, "asymmetry": 0.86}, "O1": {"Vzz_1e21_V_per_m2": 9.38, "asymmetry": 0.21, "isotope": "17O", "quadrupole_coupling_size_MHz": 5.81, "highest_NQR_line_MHz": 1.73}, "O2": {"Vzz_1e21_V_per_m2": 9.52, "asymmetry": 0.71, "isotope": "17O", "quadrupole_coupling_size_MHz": 5.89, "highest_NQR_line_MHz": 1.63}, "O3": {"Vzz_1e21_V_per_m2": 9.16, "asymmetry": 0.44, "isotope": "17O", "quadrupole_coupling_size_MHz": 5.67, "highest_NQR_line_MHz": 1.64}, "O4": {"Vzz_1e21_V_per_m2": 9.83, "asymmetry": 0.67, "isotope": "17O", "quadrupole_coupling_size_MHz": 6.09, "highest_NQR_line_MHz": 1.7}, "O5": {"Vzz_1e21_V_per_m2": 9.72, "asymmetry": 0.07, "isotope": "17O", "quadrupole_coupling_size_MHz": 6.01, "highest_NQR_line_MHz": 1.8}, "O6": {"Vzz_1e21_V_per_m2": 11.0, "asymmetry": 0.08, "isotope": "17O", "quadrupole_coupling_size_MHz": 6.78, "highest_NQR_line_MHz": 2.03}, "O7": {"Vzz_1e21_V_per_m2": 9.42, "asymmetry": 0.69, "isotope": "17O", "quadrupole_coupling_size_MHz": 5.83, "highest_NQR_line_MHz": 1.62}, "O8": {"Vzz_1e21_V_per_m2": 9.06, "asymmetry": 0.46, "isotope": "17O", "quadrupole_coupling_size_MHz": 5.61, "highest_NQR_line_MHz": 1.62}, "O9": {"Vzz_1e21_V_per_m2": 10.0, "asymmetry": 0.47, "isotope": "17O", "quadrupole_coupling_size_MHz": 6.22, "highest_NQR_line_MHz": 1.79}, "O10": {"Vzz_1e21_V_per_m2": 9.73, "asymmetry": 0.09, "isotope": "17O", "quadrupole_coupling_size_MHz": 6.03, "highest_NQR_line_MHz": 1.8}, "O11": {"Vzz_1e21_V_per_m2": 10.3, "asymmetry": 0.16, "isotope": "17O", "quadrupole_coupling_size_MHz": 6.35, "highest_NQR_line_MHz": 1.9}, "O12": {"Vzz_1e21_V_per_m2": 9.53, "asymmetry": 0.08, "isotope": "17O", "quadrupole_coupling_size_MHz": 5.9, "highest_NQR_line_MHz": 1.77}}}, "structure": {"cell": {"a": 8.517, "b": 8.518, "c": 8.544, "alpha": 90.51, "beta": 119.81, "gamma": 119.48}, "sites": [["Li", "2i", 0.1477, 0.6725, 0.4395], ["Mn", "1a", 0, 0, 0], ["Cr", "2i", 0.2858, 0.1391, 0.4258], ["Ti", "2i", 0.2873, 0.6384, 0.9221], ["P", "2i", 0.2095, 0.2436, 0.7539], ["P", "2i", 0.2142, 0.4629, 0.2515], ["P", "2i", 0.4994, 0.0395, 0.2502], ["O", "2i", 0.0146, 0.4289, 0.244], ["O", "2i", 0.0345, 0.0706, 0.7655], ["O", "2i", 0.1573, 0.3953, 0.7405], ["O", "2i", 0.2041, 0.2776, 0.2464], ["O", "2i", 0.2037, 0.5044, 0.0739], ["O", "2i", 0.209, 0.1997, 0.583], ["O", "2i", 0.3048, 0.0339, 0.2274], ["O", "2i", 0.3401, 0.7624, 0.7438], ["O", "2i", 0.3556, 0.9686, 0.5551], ["O", "2i", 0.4007, 0.8775, 0.0815], ["O", "2i", 0.4099, 0.6364, 0.432], ["O", "2i", 0.4309, 0.3172, 0.9433]], "relaxed_in": "r²SCAN+U (U = 1.7 eV on Mn, 1 eV on Cr and 1.4 eV on Ti)", "starting_structure": "a calculated one from the Materials Project"}, "ground_state": {"method": "r²SCAN+U", "program": "dft", "energy_above_hull_meV_per_atom": 5, "magnetic_order": "ferrimagnetic", "kind_of_order_is_decided_in_this_method": false}, "notes_on_the_results": {"notes": ["By Löwdin's projections, Mn's d orbitals hold 5.17 electrons, and dxy + dx²−y² − (dxz + dyz)/2 − dz² is −0.02, with z along the axis of Vzz. These counts move charge from anions to cations, so they compare only between sites with like neighbours, and to about 0.03 electron. A positive imbalance makes Vzz more positive, but uneven p orbitals, which aren't counted, often outweigh it.", "Where the asymmetry is near 1, Vzz's sign and axis say little.", "The remaining notes are on the crystal's structure and ground state.", "The crystal's relaxation began in space group P1 with 37 atoms in the primitive cell, and ended within 0.03 Å of the higher symmetry of space group P-1.", "The magnetic order is undecided, since the lowest states are too close to rank with confidence."]}, "run_times": {"this_property": ["r²SCAN+U single point with electric field gradients (37 atoms, 90 k-points, spin-polarised): 59 s on 16 vCPUs (AMD EPYC).", "r²SCAN+U single point (37 atoms, 90 k-points, spin-polarised): 3.4 min on 16 vCPUs (Intel Xeon).", "Together these used 71 vCPU-minutes."]}}